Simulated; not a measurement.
{"material": "amorphous Sn₇₅Ga₁₃Zn₁₂ oxide", "nominal_atomic_percent": {"Ga": 4.62, "O": 64.48, "Sn": 26.64, "Zn": 4.26}, "how_its_cells_were_made": "The learned potential PET-MAD-S 1.6 cooled 6 melts of about 100 atoms (starting temperature 3100 to 3600 K) at 68 to 220 K/ps, with its pressure corrected to DFT's, to 45% of their starting temperature, and then to 300 K in a few ps. VASP, in r²SCAN+rVV10 without spin, then relaxed each glass's atoms and volume at 0 K. Springs kept the hot anions from pairing. So fast a quench leaves more disorder than a real glass has, and the composition may really crystallise or unmix.", "cell": "Number 2 of 6. One cell's values scatter about the glass's.", "atoms_in_the_cell": {"Ga": 6, "O": 65, "Sn": 26, "Zn": 4}, "structure": {"method": "A learned potential's quench, last relaxed in r²SCAN+rVV10 by our DFT code.", "cubic_cell_side_angstrom": 10.8, "positions_angstrom": {"Ga": [[3.18, 1.48, 5.54], [3.87, 1.37, 0.76], [0.23, 1.87, 6.12], [7.92, 2.08, 6.96], [2.7, 4.2, 7.32], [4.55, 7.06, 7.96]], "O": [[10.47, 6.1, 6.27], [8.07, 9.8, 9.35], [4.69, 3.82, 4.14], [5.5, 0.2, 8.45], [3.87, 3.25, 1.16], [4.99, 1.02, 5.27], [3.69, 6.67, 9.77], [9.57, 2.88, 6.61], [9.09, 7.24, 8.55], [8.55, 8.46, 5.89], [2.79, 5.55, 1.44], [7.04, 5.73, 5.93], [5.54, 5.27, 0.88], [8.6, 4.7, 8.04], [9.91, 9.3, 0.98], [7.9, 1.02, 0.42], [3.62, 2.6, 7.01], [5.79, 8.75, 9.96], [6.25, 6.5, 8.73], [8.63, 1.68, 8.76], [1.49, 0.61, 5.29], [5.62, 8.2, 6.66], [3.92, 5.61, 6.9], [7.51, 2.98, 5.15], [7.9, 7.22, 0.73], [4.32, 10.32, 0.66], [2.72, 2.2, 3.8], [5.46, 6.64, 3.9], [3.22, 1.52, 9.65], [7.92, 7.04, 3.29], [4.91, 4.06, 9.23], [10.78, 3.42, 10.28], [0.07, 9.22, 8.41], [2.15, 8.44, 1.1], [1.91, 1.27, 0.96], [3.55, 8.59, 8.32], [9.21, 9.51, 3.43], [6.85, 9.83, 1.55], [10.7, 0.64, 10.21], [0.06, 6.47, 1.58], [6.4, 2.92, 7.59], [3.41, 10.62, 6.67], [6.37, 9.48, 4.46], [7.84, 0.95, 3.63], [0.58, 7.98, 3.62], [9.96, 1.46, 1.82], [5.55, 1.72, 10.57], [2.3, 5.67, 3.97], [4.95, 1.03, 2.55], [4.8, 7.99, 1.65], [1.05, 10.5, 2.75], [0.94, 1.12, 7.89], [9.82, 0.15, 6.42], [9.15, 3.86, 1.56], [9.61, 4.72, 4.26], [1.38, 3.62, 6.13], [7.51, 3.79, 10.35], [2.15, 9.87, 9.89], [6.94, 3.21, 2.6], [1.14, 3.66, 2.39], [10.4, 2.03, 4.28], [2.29, 4.08, 9.18], [1.22, 8.71, 6.25], [7.25, 0.32, 6.51], [3.47, 9.24, 3.85]], "Sn": [[6.81, 4.59, 8.71], [3.75, 8.57, 10.5], [5.04, 9.79, 2.66], [8.39, 10.36, 5.07], [5.95, 2.19, 3.97], [0.97, 10.15, 0.7], [1.87, 6.98, 2.45], [10.17, 7.87, 7.03], [1.37, 2.16, 9.65], [2.0, 9.85, 7.86], [8.84, 3.04, 3.38], [6.29, 6.69, 1.99], [9.51, 7.75, 2.28], [3.74, 4.88, 10.61], [5.39, 10.21, 6.54], [3.07, 4.03, 2.94], [6.85, 7.54, 5.08], [6.4, 10.66, 10.37], [8.86, 4.77, 6.12], [0.97, 1.71, 2.84], [9.04, 2.57, 10.71], [9.68, 0.03, 8.54], [1.62, 9.56, 4.45], [4.81, 2.1, 8.58], [7.58, 7.82, 9.61], [8.62, 10.76, 1.95]], "Zn": [[5.1, 5.25, 5.33], [6.17, 3.36, 0.88], [0.71, 5.03, 4.91], [0.04, 4.62, 1.11]]}}, "density": {"method": "The volume that VASP's r²SCAN+rVV10 gave after the learned potential's quench.", "known_error": "It was 4% from the measured density (root mean square) in 45 oxide glasses and dense films.", "g_per_cm3": 6.34}, "thermal_conductivity": {"method": "Calculated by the harmonic theory of Allen and Feldman, in r²SCAN+rVV10 without spin, by our plane-wave PAW DFT code. That relaxed the cell's atoms again at its volume, to 0.003 eV/Å, and found its force constants by perturbation theory, at 500 eV and Γ. They were interpolated to 4×4×4 wavevectors, with the long-ranged forces of the Born charges. A mode's diffusivity sums its couplings to the others by the heat flux, and we gave that sum's delta function a Gaussian's standard deviation of 1 meV, which is four spacings of the lower half of the modes. The modes have Bose–Einstein statistics, and the structure is frozen at every temperature. Anharmonicity, the long free paths of sound waves, any electrons' heat and a film's interfaces are left out.", "known_error": "It usually reads low, and it failed its check on films. For about 55 bulk oxide glasses at room temperature, it gave a median 0.8 of the measured value, and 0.65 to 1.1 for eight in ten. About a quarter of those were measured as diffusivities, which we multiplied by our own heat capacities. For 19 oxide and nitride films the median was 0.8 too, but that range was 0.5 to 1.6, and it predicted the changes between one laboratory's films no better than assuming none. In–Zn and In–Ga–Zn oxides read 0.45 to 0.75, and no oxide of Hf or Zr could be checked. Other temperatures are nearly unchecked, and the cold values can be much lower still, as Si₃N₄'s was at 100 K.", "at_300_k_w_per_m_k": 0.872, "along_x_y_and_z_at_300_k_w_per_m_k": [0.862, 0.901, 0.852], "by_temperature_w_per_m_k": {"100 K": 0.461, "150 K": 0.624, "200 K": 0.737, "250 K": 0.816, "300 K": 0.872, "400 K": 0.941, "500 K": 0.979, "600 K": 1.0}}, "dielectric_response": {"method": "Perturbation theory in r²SCAN+rVV10 by our DFT code, on a shifted 2×2×2 mesh, with the ions' part from the harmonic modes at Γ. One soft mode can dominate that part in a cell.", "known_error": "These weren't themselves checked against measurements. In 356 oxide cells both constants were a median 2% above those of a method in VASP, whose static constant erred by about 25% against measured oxides. That one was 1.6 to 1.8 times too high for five of nine films with much La or Zr, and only 0.4 to 0.6 of the four highest measured constants, those of Nb₂O₅, SrTa₂O₆, LaLuO₃ and a bismuth borate.", "electronic_dielectric_constant": 4.26, "static_dielectric_constant": 18.5, "mean_born_charges_e": {"Ga": 3.23, "O": -2.07, "Sn": 4.09, "Zn": 2.25}}, "notes_on_the_results": {"remarks": ["1 of the 6 melts showed Bragg peaks at first, and ended amorphous only when cooled again, faster."]}, "run_times": ["r²SCAN+rVV10 relaxation, perturbation theory with a field and Allen–Feldman sums in our DFT code (101 atoms): 670 s on 16 vCPUs (AMD EPYC)."]}